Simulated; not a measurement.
{"series": "Films of HfAu3 (space group Pmmn) with diffuse faces", "what_changes": "the face and the current's direction", "about": "These values are gathered from the members' own records, and the series may have further members that aren't given here. A pair of members is compared in the methods that have both. The methods disagree on it if two put it in opposite orders, each by more than any stated margin, and it's otherwise too close to tell if one is within that margin. Signs are counted likewise. A percentage is null where the mean size is within the margin. Agreement between methods doesn't show that they're right.", "quantities": [{"quantity": "the resistivity at 10 nm and 295 K, in µΩ cm", "methods_and_checks": ["Plane-wave PAW DFT, on perfect crystals, each at its functional's own 0 K lattice. Each film or square line is a flawless single crystal at 295 K, with the bulk's bands, and with walls that are assumed to scatter every electron diffusely. Grain boundaries, liners, surface states and confinement are left out, so the narrowest widths only show that model's limit. It's solved in the relaxation-time approximation, in which each state takes the transport time of the nearest patch of the Fermi surface in the bulk's full Boltzmann solution for scattering by phonons. A mean is over 192 evenly spread orientations, as for long grains in series. This model passed its lab check on elemental metals' films. With diffuse faces the main method differed from 16 measured rises in resistivity of thin single-crystal films, of 6 elemental metals and nearly all from one laboratory, by 39% on average (12 too low), where our limit for passing is 50%, and gave about half of the one magnet's. It differed from 12 less certain values by a factor of 1.5 on average. An earlier study of this model missed a stricter limit on more films. Lines are unchecked. No compound has a firm check. The indices count a conventional cell whose a, b and c are 4.82, 6.06 and 4.92 Å."], "members": [{"member": "(001), with the current along [100]", "r²SCAN": 25.9, "PBEsol": 23.9, "RPBE": 28.9, "r²SCAN with spin–orbit coupling": 28.2}, {"member": "(001), with the current at right angles to [100]", "r²SCAN": 16.9, "PBEsol": 15.8, "RPBE": 18.4, "r²SCAN with spin–orbit coupling": 19.5}, {"member": "(100), with the current along [001]", "r²SCAN": 44.7, "PBEsol": 43.5, "RPBE": 46.9, "r²SCAN with spin–orbit coupling": 49.6}, {"member": "(100), with the current at right angles to [001]", "r²SCAN": 19.4, "PBEsol": 18.5, "RPBE": 20.7, "r²SCAN with spin–orbit coupling": 22.3}, {"member": "(010), with the current along [100]", "r²SCAN": 35.3, "PBEsol": 34.2, "RPBE": 37.8, "r²SCAN with spin–orbit coupling": 37.8}, {"member": "(010), with the current at right angles to [100]", "r²SCAN": 46.2, "PBEsol": 45.6, "RPBE": 48.0, "r²SCAN with spin–orbit coupling": 50.1}, {"member": "(110), with the current along [001]", "r²SCAN": 44.6, "PBEsol": 43.6, "RPBE": 46.6, "r²SCAN with spin–orbit coupling": 49.5}, {"member": "(110), with the current at right angles to [001]", "r²SCAN": 22.3, "PBEsol": 20.7, "RPBE": 24.2, "r²SCAN with spin–orbit coupling": 25.3}, {"member": "(101), with the current along [010]", "r²SCAN": 18.7, "PBEsol": 17.8, "RPBE": 20.0, "r²SCAN with spin–orbit coupling": 21.6}, {"member": "(101), with the current at right angles to [010]", "r²SCAN": 38.7, "PBEsol": 37.3, "RPBE": 40.8, "r²SCAN with spin–orbit coupling": 43.2}, {"member": "(011), with the current along [100]", "r²SCAN": 30.8, "PBEsol": 29.3, "RPBE": 33.5, "r²SCAN with spin–orbit coupling": 33.4}, {"member": "(011), with the current at right angles to [100]", "r²SCAN": 31.0, "PBEsol": 29.8, "RPBE": 32.6, "r²SCAN with spin–orbit coupling": 35.1}, {"member": "(111), with the current along [10-1]", "r²SCAN": 38.4, "PBEsol": 37.0, "RPBE": 40.7, "r²SCAN with spin–orbit coupling": 42.7}, {"member": "(111), with the current at right angles to [10-1]", "r²SCAN": 22.9, "PBEsol": 21.6, "RPBE": 24.6, "r²SCAN with spin–orbit coupling": 26.1}], "agreement": {"margin": 0.3, "all methods": {"on_each_member's_sign": {"agree": 14, "disagree": 0}, "on_each_pair's_order": {"agree": 88, "disagree": 1, "too_close_to_tell": 2}}, "PBEsol against r²SCAN": {"on_each_member's_sign": {"agree": 14, "disagree": 0}, "on_each_pair's_order": {"agree": 88, "disagree": 0, "too_close_to_tell": 3}, "mean_difference": -1.23, "mean_absolute_difference_as_percent_of_the_mean_size": 3.9, "mean_absolute_difference_in_changes_between_members_as_percent_of_their_mean_size": 3.2}, "RPBE against r²SCAN": {"on_each_member's_sign": {"agree": 14, "disagree": 0}, "on_each_pair's_order": {"agree": 88, "disagree": 0, "too_close_to_tell": 3}, "mean_difference": 1.99, "mean_absolute_difference_as_percent_of_the_mean_size": 6.4, "mean_absolute_difference_in_changes_between_members_as_percent_of_their_mean_size": 4.9}, "r²SCAN with spin–orbit coupling against r²SCAN": {"on_each_member's_sign": {"agree": 14, "disagree": 0}, "on_each_pair's_order": {"agree": 88, "disagree": 0, "too_close_to_tell": 3}, "mean_difference": 3.47, "mean_absolute_difference_as_percent_of_the_mean_size": 11.2, "mean_absolute_difference_in_changes_between_members_as_percent_of_their_mean_size": 8.8}}}]}